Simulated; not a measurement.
{"formula": "Ca4In2N", "space_group": "I4_1/amd", "property": "surface energy and work function", "of": {"face": "(0 0 1)", "terminations": ["Ca, with In at 0.27 Å beneath it as cut", "Ca2N, with Ca at 2.35 Å beneath it as cut"]}, "method": {"name": "r²SCAN on a slab", "program": "dft", "known_error": "In our r²SCAN tests, work functions were 0.2 eV too low on average and up to 0.7 (37 faces of 16 crystals), and five elements' mean surface energies within 21% of measurement; compounds' are untested."}, "notes": ["The surface stress is rough: in our test on one face of a metal, it went from 0.8 to 1.9 N/m with the mesh and the thickness.", "The cut breaks 16.7 Ca–In (3.57 to 3.60 Å) and 4.2 Ca–N (2.35 Å) bonds per nm², for the two new faces together.", "The slab's two sides differ, so its energy and stress are their means, and any pair of numbers is in the order of the terminations.", "The slab is bare and stoichiometric. A learned potential (PET-OMat) chose its cut and starting positions, from which r²SCAN relaxed it, with its middle held. A reconstruction may have been missed, and no other thickness was tried."], "structure": {"origin_choice": 2, "cell": {"a": 4.9, "c": 28.987}, "sites": [["Ca", "8e", 0, 0.25, 0.1242], ["Ca", "8e", 0, 0.25, 0.7939], ["In", "8e", 0, 0.25, 0.2847], ["N", "4a", 0, 0.75, 0.125]], "relaxed_in": "r²SCAN", "starting_structure": "a calculated one from the Materials Project", "slab": {"atoms": 14, "thickness_A": 14.5, "surface_cell": {"a": 4.9, "b": 4.9, "gamma": 90.0}}}, "values": {"mean_surface_energy_J_per_m2": 0.85, "work_function_eV": [2.95, 2.47], "mean_tensile_surface_stress_averaged_over_directions_N_per_m": 1.0, "outer_atoms_move_out_from_slab_middle_A": [{"Ca": 0.14}, {"Ca": -0.07, "N": -0.15}]}, "ground_state": {"method": "r²SCAN", "program": "dft", "energy_above_hull_meV_per_atom": 0, "magnetic_order": "none"}, "notes_on_the_results": {"notes": ["Another cut of this face gives 0.91 J/m²."]}, "run_times": {"this_property": ["The learned potential PET-OMat, first guess at the structure, which DFT may not use (14 atoms): 9 s on 4 vCPUs (Intel Xeon).", "The learned potential PET-OMat, screening and relaxations of candidate slabs, 4 runs: from 27 s (at most 112 atoms, 1 face) to 3.6 min (at most 112 atoms, 13 faces) on 16 vCPUs, summing to 6.0 min.", "r²SCAN relaxation in a fixed cell, 4 runs (cell with vacuum): from 20 s (14 atoms, 64 k-points, 5 steps) to 74 s (42 atoms, 24 k-points, 6 steps) on 16 vCPUs (AMD EPYC), summing to 2.9 min.", "r²SCAN single point, 7 runs: from 16 s (14 atoms, 144 k-points, cell with vacuum) to 78 s (42 atoms, 48 k-points, cell with vacuum) on 16 vCPUs, summing to 5.2 min.", "Together these used 3.8 vCPU-hours.", "These runs were for 4 cuts of its faces together."]}}